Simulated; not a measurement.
{"material": "amorphous Al₃₈La₃₇Si₂₅ oxide", "family": "silicate glasses and oxynitrides", "design": {"base": "Si", "second": "La", "second_percent": 37, "third": "Al", "third_percent": 38, "fourth": null, "fourth_percent": 0, "nitrogen": 0}, "nominal_atomic_percent": {"Al": 14.48, "La": 14.1, "O": 61.9, "Si": 9.52}, "method": "One cell of this glass, which learned potentials quenched from the melt and DFT then relaxed. One cell's values scatter about the glass's. Springs kept the hot anions from pairing. So fast a quench leaves more disorder than a real glass has, and the composition may really crystallise or unmix. VASP then calculated the cells in r²SCAN+rVV10 at one k-point, without spin. A cell counts as relaxed if no force is over 0.15 eV/Å. A learned potential proposes how the ions follow a strain or a field, and directions in which it slides are pinned. That can leave one cell's modulus a fifth too high. The moduli are Voigt's averages, an upper bound. Neighbours are counted within 1.32 times the cation's usual distance to its three nearest anions, and their means are over the cations. The mean bond length averages each kind of bond's median. The formation energy is from the elements' crystals and molecules, whose runs had their own cutoff and k-meshes, with no correction. The electrons' responses are plain r²SCAN's. The spectrum is of independent electrons on a finer mesh, with the empty bands raised by HSE06's shift. Tauc's line is fitted where α is 30,000 to 200,000 per cm, and no gap is given where it ends well below the cells' lowest transitions. The index is at 633 nm, from ε∞ in a finite field, with that spectrum's dispersion.", "check_against_measurements": {"summary": "Against measurements on dense films and bulk glasses of oxides and oxynitrides, this method's mean error, and its root-mean-square error in a change, were: density 1% low and 5% (45 cases); Young's modulus 18% low and 21% (29 cases); index 1% high and 3% (34 cases); dielectric constant κ 3% low and 37% (76 cases); Tauc gap 13% low and 23% (31 cases, and 1 with no value). Over amorphous materials of all sorts, they were 1% high and 2% for 50 bond lengths, and 1% high and 13% for 53 coordination numbers. No formation energy or thermal conductivity was compared.", "properties": {"density": {"bar": "met", "least_change_taken_as_resolved": "12%"}, "Young's modulus": {"bar": "missed, with an error in a change of 21% (23% among films), against a bar of 11% and 64% for predicting no change", "least_change_taken_as_resolved": "26%"}, "refractive index": {"bar": "missed, with an error in a change of 4.1% among films, against a bar of 3.5% and 19% for predicting no change", "least_change_taken_as_resolved": "7%"}, "dielectric constant κ": {"bar": "missed, with an error in a change of 37% (45% among films), against a bar of 15% and 90% for predicting no change", "least_change_taken_as_resolved": "45%"}, "Tauc gap": {"bar": "missed, with an error in a change of 23%, against a bar of 9% and 39% for predicting no change", "least_change_taken_as_resolved": "26%"}, "mean bond length": {"bar": "missed, with an error in a change of 2.7% among films, against a bar of 2% and 22% for predicting no change", "least_change_taken_as_resolved": "4%"}, "mean coordination number": {"bar": "missed, with an error in a change of 13% (15% among films), against a bar of 10% and 69% for predicting no change", "least_change_taken_as_resolved": "17%"}}}, "atoms_in_the_cell": {"Al": 14, "La": 14, "O": 62, "Si": 10}, "density_g_per_cm3": 4.393, "youngs_modulus_gpa": 96.089, "mean_coordination": 5.237, "mean_bond_length_angstrom": 2.094, "formation_energy_ev_per_atom": -3.395, "static_dielectric_constant": 13.762, "refractive_index": 1.793, "tauc_gap_ev": 6.056, "bulk_modulus_gpa": 83.152, "shear_modulus_gpa": 36.748, "electronic_dielectric_constant": 3.153, "hse06_gap_between_levels_at_gamma_ev": 5.29, "failures": [], "structure_from_the_learned_potential": {"cubic_cell_side_angstrom": 11.083, "positions_angstrom": {"Al": [[10.492, 3.474, 10.387], [9.012, 1.415, 0.97], [3.502, 4.505, 0.459], [4.857, 1.533, 0.018], [3.926, 7.822, 5.145], [10.539, 4.831, 5.065], [7.351, 3.06, 6.663], [8.124, 0.552, 4.902], [11.038, 9.01, 9.519], [5.955, 2.641, 4.064], [7.556, 2.397, 9.437], [10.523, 2.991, 7.372], [9.263, 6.279, 0.707], [0.382, 1.479, 5.45]], "La": [[6.466, 4.398, 0.462], [5.077, 5.055, 8.104], [6.119, 9.223, 7.138], [7.464, 6.823, 4.625], [8.561, 6.019, 8.228], [5.615, 10.174, 2.831], [1.354, 6.96, 1.875], [3.009, 1.802, 2.784], [9.738, 9.533, 2.636], [9.469, 0.027, 7.641], [1.052, 5.99, 9.373], [2.166, 10.882, 7.435], [10.897, 7.892, 6.107], [3.123, 9.688, 10.937]], "O": [[6.736, 3.912, 3.129], [5.295, 1.371, 3.135], [3.981, 2.834, 0.919], [0.317, 1.429, 7.296], [4.784, 11.031, 0.769], [4.525, 5.599, 1.483], [3.413, 9.108, 8.453], [4.612, 0.273, 7.045], [1.979, 5.299, 0.367], [2.461, 4.146, 3.23], [9.341, 7.989, 4.254], [2.193, 2.004, 5.291], [7.252, 2.123, 5.16], [3.511, 8.116, 1.737], [4.301, 7.236, 6.782], [7.851, 6.853, 10.849], [9.101, 4.594, 4.142], [10.338, 7.448, 8.843], [10.536, 0.513, 1.12], [2.603, 8.969, 5.437], [3.213, 10.581, 3.469], [0.779, 5.792, 4.365], [7.36, 4.226, 9.369], [4.585, 4.442, 10.144], [6.455, 2.196, 10.873], [3.396, 6.498, 9.072], [7.889, 7.75, 6.651], [2.068, 0.463, 1.044], [4.621, 3.148, 5.059], [9.824, 0.836, 5.154], [10.962, 3.261, 5.672], [3.651, 2.718, 7.442], [9.475, 9.846, 9.891], [10.236, 5.135, 10.908], [7.717, 0.53, 9.23], [7.821, 10.688, 3.489], [7.657, 10.722, 6.333], [7.037, 4.762, 6.528], [6.92, 9.298, 10.013], [4.232, 1.174, 9.461], [0.685, 2.406, 10.913], [8.029, 11.002, 0.754], [2.647, 4.589, 5.908], [5.465, 8.624, 4.912], [6.322, 7.1, 8.786], [0.217, 9.622, 7.773], [1.164, 8.227, 10.632], [1.699, 7.243, 7.347], [0.971, 8.993, 3.304], [5.289, 7.684, 0.053], [6.085, 7.541, 2.532], [1.066, 10.902, 5.108], [9.074, 2.412, 10.555], [8.403, 5.197, 1.789], [6.19, 2.37, 7.926], [10.895, 3.957, 8.725], [8.794, 2.56, 7.588], [0.94, 10.886, 9.944], [10.171, 7.528, 1.468], [10.079, 5.761, 6.444], [3.266, 6.539, 4.166], [8.826, 2.57, 2.262]], "Si": [[3.252, 3.069, 5.881], [8.037, 10.449, 10.323], [6.62, 7.71, 10.238], [0.767, 0.819, 0.161], [4.846, 7.185, 1.58], [1.986, 9.882, 4.212], [2.347, 5.224, 4.397], [8.354, 3.981, 2.87], [3.161, 7.582, 7.921], [4.752, 1.559, 7.978]]}}, "structure_relaxed_by_dft": {"cubic_cell_side_angstrom": 11.076, "positions_angstrom": {"Al": [[10.488, 3.477, 10.38], [8.976, 1.411, 0.96], [3.492, 4.486, 0.445], [4.86, 1.513, 0.011], [3.927, 7.817, 5.145], [10.54, 4.832, 5.054], [7.355, 3.068, 6.659], [8.129, 0.55, 4.907], [11.034, 9.029, 9.511], [5.96, 2.651, 4.078], [7.554, 2.397, 9.423], [10.531, 3.015, 7.357], [9.24, 6.283, 0.7], [0.389, 1.481, 5.444]], "La": [[6.45, 4.384, 0.454], [5.065, 5.046, 8.079], [6.115, 9.213, 7.14], [7.466, 6.807, 4.635], [8.545, 6.02, 8.238], [5.612, 10.171, 2.848], [1.334, 6.938, 1.875], [3.022, 1.79, 2.778], [9.74, 9.538, 2.641], [9.48, 0.062, 7.642], [1.043, 6.004, 9.375], [2.176, 10.883, 7.421], [10.873, 7.884, 6.126], [3.119, 9.66, 10.944]], "O": [[6.733, 3.927, 3.149], [5.299, 1.385, 3.143], [3.984, 2.819, 0.905], [0.331, 1.448, 7.293], [4.772, 11.012, 0.778], [4.522, 5.58, 1.471], [3.432, 9.111, 8.454], [4.623, 0.275, 7.013], [1.967, 5.282, 0.374], [2.455, 4.123, 3.252], [9.34, 8.002, 4.265], [2.207, 1.991, 5.294], [7.259, 2.119, 5.165], [3.495, 8.093, 1.75], [4.304, 7.23, 6.78], [7.84, 6.862, 10.836], [9.112, 4.613, 4.115], [10.331, 7.462, 8.83], [10.509, 0.515, 1.111], [2.596, 8.953, 5.432], [3.227, 10.566, 3.468], [0.786, 5.8, 4.366], [7.35, 4.227, 9.364], [4.572, 4.427, 10.121], [6.462, 2.182, 10.871], [3.389, 6.496, 9.084], [7.878, 7.728, 6.664], [2.052, 0.449, 1.051], [4.642, 3.163, 5.088], [9.825, 0.841, 5.154], [10.968, 3.259, 5.65], [3.641, 2.709, 7.451], [9.463, 9.848, 9.873], [10.223, 5.138, 10.906], [7.701, 0.539, 9.209], [7.821, 10.684, 3.49], [7.679, 10.709, 6.341], [7.027, 4.772, 6.51], [6.906, 9.289, 9.97], [4.248, 1.147, 9.447], [0.688, 2.39, 10.874], [8.003, 10.982, 0.743], [2.648, 4.589, 5.921], [5.464, 8.631, 4.921], [6.29, 7.076, 8.782], [0.212, 9.632, 7.757], [1.157, 8.214, 10.624], [1.7, 7.259, 7.353], [0.973, 8.996, 3.283], [5.279, 7.698, 0.069], [6.078, 7.527, 2.546], [1.067, 10.9, 5.091], [9.072, 2.408, 10.538], [8.378, 5.196, 1.767], [6.194, 2.374, 7.916], [10.897, 3.97, 8.722], [8.797, 2.587, 7.595], [0.93, 10.845, 9.941], [10.147, 7.529, 1.471], [10.072, 5.734, 6.45], [3.289, 6.524, 4.166], [8.814, 2.571, 2.255]], "Si": [[3.256, 3.065, 5.885], [8.018, 10.444, 10.298], [6.597, 7.704, 10.225], [0.757, 0.807, 0.156], [4.836, 7.168, 1.591], [1.988, 9.872, 4.207], [2.351, 5.222, 4.405], [8.346, 3.988, 2.86], [3.169, 7.582, 7.928], [4.762, 1.555, 7.966]]}}, "run_times": ["melt and quench on the learned potential PET-MAD-S 1.6 (with VASP's single points, to correct its pressure), 6 runs (97 to 100 atoms): 4,461 to 7,065 s each on 4 vCPUs (AMD EPYC, Intel Xeon).", "r²SCAN+rVV10 relaxation in VASP, 6 runs (97 to 100 atoms): 373 to 1,800 s each on 16 vCPUs (AMD EPYC, Intel Xeon).", "r²SCAN response to a field in VASP, 4 runs (97 to 100 atoms): 1,443 to 2,011 s each on 16 vCPUs (AMD EPYC, Intel Xeon).", "r²SCAN+rVV10 force constants in VASP, 4 runs (97 to 100 atoms): 913 to 1,250 s each on 16 vCPUs (AMD EPYC).", "r²SCAN+rVV10 elastic constants in VASP, 6 runs (97 to 100 atoms): 1,211 to 1,778 s each on 16 vCPUs (AMD EPYC, Intel Xeon).", "HSE06 levels in VASP, 4 runs (97 to 100 atoms): 272 to 330 s each on 16 vCPUs (AMD EPYC).", "r²SCAN optical spectrum in VASP, 4 runs (97 to 100 atoms): 713 to 1,124 s each on 16 vCPUs (AMD EPYC, Intel Xeon).", "r²SCAN response to a field in VASP (again, by damped steps, as the Born charges had missed their sum rule) (97 atoms): 2,501 s on 16 vCPUs (AMD EPYC)."]}